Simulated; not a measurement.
{"formula": "FeWO4", "space_group": "P2/c", "property": "relaxed structure and ground state", "method": {"name": "vdW-DF2", "program": "VASP 6.6.1", "in_general": "The crystal is relaxed with density functional theory in VASP, a plane-wave PAW code, using vdW-DF2, a nonlocal van der Waals functional, with spin. DFT starts from a learned potential's guess (PET-MAD or PET-OMat) where that lies near the starting structure, and from the starting structure too where the guess goes far. A few collinear magnetic orders are tried wherever a moment survives, and the relaxation keeps the starting symmetry unless such an order lowers it. All this is at 0 K, for perfectly ordered crystals, without zero-point energy, spin–orbit coupling or a Hubbard U. VASP gives the energies, forces and stresses, and our own optimiser moves the atoms and the cell, with the stress corrected for the finite cutoff.", "caveats": ["This functional's exchange is a GGA's, which makes a magnetic insulator's gap far too narrow, or closes it. In our test rev-vdW-DF2 gave NiCl₂ 1.0 eV, where HSE06 gave 4.2.", "The ground state's runs didn't search the filling of the open d or f shell, so a state of lower energy, perhaps with a gap, may have been missed."]}, "notes": ["This functional's exchange is a GGA's, which makes a magnetic insulator's gap far too narrow, or closes it. In our test rev-vdW-DF2 gave NiCl₂ 1.0 eV, where HSE06 gave 4.2."], "structure": {"cell": {"a": 4.771, "b": 5.853, "c": 5.082, "beta": 89.24}, "sites": [["Fe", "2e", 0, 0.1615, 0.25], ["W", "2f", 0.5, 0.6786, 0.25], ["O", "4g", 0.2451, 0.1257, 0.6034], ["O", "4g", 0.2817, 0.3905, 0.0685]], "relaxed_in": "vdW-DF2", "starting_structure": "a measured one from the Crystallography Open Database", "before_relaxation": {"space_group": "P2/c", "cell": {"a": 4.73, "b": 5.703, "c": 4.952, "beta": 90}, "sites": [["Fe", "2e", 0, 0.1744, 0.25], ["W", "2f", 0.5, 0.6799, 0.25], ["O", "4g", 0.2462, 0.1256, 0.6096], ["O", "4g", 0.2841, 0.395, 0.066]]}}, "values": {"volume_Å3_per_atom": 11.82, "density_g_per_cm3": 7.11, "formation_energy_eV_per_atom": -2.128, "band_gap_eV": 0.0, "magnetic_order": "antiferromagnetic", "net_spin_moment_μB_per_formula_unit": 0.0, "largest_atomic_spin_moment_μB": 3.33}, "measured": ["Measured at an unlisted temperature: a = 4.730 Å, b = 5.703 Å, c = 4.952 Å and β = 90.00° (Zeitschrift für Kristallographie 124, 192, 1967; COD 9008124). The relaxed volume is 6.2% larger. In the measured cell, the relaxed fractional coordinates put every atom within 0.08 Å of its measured place."], "notes_on_the_results": {"notes": ["Relaxed FeWO₄: space group P2/c, 12 atoms in the primitive cell, 11.82 Å³ per atom, 7.11 g/cm³", "Neighbours: Fe has 6 O (2 at 2.10 and 4 at 2.17 Å) [FeO₆ octahedron, angles 79 to 101°]. W has 6 O (2 at 1.84, 2 at 1.96 and 2 at 2.19 Å) [WO₆ octahedron, uneven bonds, angles 75 to 103°]. O1 has 1 W at 1.84 Å and 2 Fe at 2.17 Å. O2 has 2 W at 1.96 and 2.19 Å and 1 Fe at 2.10 Å. The shortest Fe–Fe distance is 3.17 Å, W–W 3.29 Å and Fe–W 3.59 Å.", "Formation energy: −2.128 eV per atom, from ferromagnetic bcc Fe (space group Im-3m), bcc W (space group Im-3m) and O₂ molecules.", "Magnetism: antiferromagnetic, with no net moment. Spins are parallel out to 3.17 Å, and opposed in all of the Fe–Fe pairs at 4.71 Å and in all at 4.77 Å. The spins form (110) layers 1.2 to 2.5 Å apart, two up and two down. The moments within atomic spheres, whose radii are about 0.4 of each atom's shortest bond and so grow with it, are Fe ±3.33, O1 ±0.05, O2 ±0.04 μB.", "This is the lowest state found from 13 collinear starts. On the structure relaxed from parallel spins, rougher runs with fewer k-points give the states these energies in meV per Fe, by the share of Fe–Fe pairs that are opposed: this order (none at 3.16 Å, all at 4.70 Å and all at 4.77 Å), −15.3; none at 3.16 Å, all at 4.70 Å and none at 4.77 Å, −5.3; none at 3.16 Å, none at 4.70 Å and all at 4.77 Å, −3.0; half at 3.16 Å, half at 4.70 Å and none at 4.77 Å, −1.1; parallel, 0; all at 3.16 Å, none at 4.70 Å and all at 4.77 Å, +18.3. With each relaxed and with the full k-points, this state lies 10.3 meV per Fe below parallel spins. The list leaves out further states, from +3.5 up.", "Band gap (vdW-DF2): none, or under 0.05 eV, as the valence and conduction bands touch or nearly do. The density of states at the Fermi level, averaged over about 0.1 eV, is 0.28 per eV per atom."]}, "run_times": {"this_calculation": ["VASP, vdW-DF2 single point, 9 runs (12 atoms): from 49 s (96 k-points, light settings) to 8.9 min (336 k-points, spin-polarised) on 16 vCPUs (AMD EPYC), summing to 35 min.", "VASP, vdW-DF2 single point, 12 runs (24 atoms, spin-polarised): from 3.9 min (54 k-points, light settings) to 1.8 h (192 k-points) on 32 vCPUs, summing to 3.5 h.", "The learned potential PET-OMat, finite-difference Hessian to precondition DFT's relaxation, 3 runs: from 8 s (12 atoms) to 11 s (24 atoms) on 4 vCPUs (AMD EPYC), summing to 28 s.", "VASP, vdW-DF2 relaxation (12 atoms, 150 k-points, spin-polarised, 7 steps): 28 min on 16 vCPUs (AMD EPYC).", "VASP, vdW-DF2 relaxation, 2 runs (24 atoms, spin-polarised): 19 min (80 k-points, 3 steps) and 54 min (72 k-points, 8 steps) on 32 vCPUs (Intel Xeon).", "VASP, vdW-DF2 single point with band energies (24 atoms, 192 k-points, bands at 151 k-points, spin-polarised): 71 min on 32 vCPUs (AMD EPYC).", "Together these used 207 vCPU-hours."]}}